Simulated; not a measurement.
{"formula": "SrAuGa4", "space_group": "Cmcm", "property": "relaxed structure and formation energy", "method": {"name": "r²SCAN", "program": "our DFT code", "known_error": "On alloys and other crystals with few anions or none in our tests, it missed measured formation enthalpies by 0.05 eV per atom and volumes by 1.5% on average. Its competing phases and elements may have used any of our builds. Put on one zero, their energies agreed within 0.13 meV per atom in nine of ten, but about one magnetic run in fifty ended in another state."}, "notes": ["A learned potential took the relaxation's first steps, and DFT finished it. No distortion of lower symmetry was looked for, except any that an order of spins or orbitals brings, so the crystal may be unstable against one.", "The values with spin–orbit coupling rest on a further run, with no atom moved. All the others leave it out. In our tests on six compounds, our DFT code and VASP differed by 0.01 eV per atom on average in the coupling's effect on the formation energy.", "The hull is built from a list of measured and predicted phases of these elements, in the same method. Most of those were relaxed by a learned potential and then loosely by DFT, which in a few left the potential's cell as it was.", "In our tests the cohesive energies of 22 transition metals missed by 0.4 eV per atom on average, and a compound carries its elements' errors in proportion.", "The states at the Fermi level are averaged over about 0.1 eV.", "A label such as Ga1 counts that element's sites, in the structure's order.", "The formation energy is relative to fcc Sr (ferromagnetic in r²SCAN, unlike the real metal; the moments lower that metal by about 8 meV per Sr atom), fcc Au and α-Ga.", "Our list of phases has no other structure of this formula, so none was compared."], "structure": {"cell": {"a": 4.443, "b": 15.958, "c": 6.882}, "sites": [["Sr", "4c", 0, 0.3743, 0.25], ["Au", "4c", 0, 0.7208, 0.25], ["Ga", "4a", 0, 0, 0], ["Ga", "4c", 0, 0.561, 0.25], ["Ga", "8f", 0, 0.1739, 0.0544]], "relaxed_in": "r²SCAN", "before_relaxation": {"source": "a calculated one from the Alexandria database", "space_group": "Cmcm", "cell": {"a": 4.493, "b": 16.163, "c": 6.973}, "sites": [["Sr", "4c", 0, 0.3741, 0.25], ["Au", "4c", 0, 0.7215, 0.25], ["Ga", "4a", 0, 0, 0], ["Ga", "4c", 0, 0.5605, 0.25], ["Ga", "8f", 0, 0.1736, 0.0551]]}}, "values": {"formation_energy_eV_per_atom": -0.39, "energy_above_hull_meV_per_atom": 112, "cohesive_energy_eV_per_atom": 3.15, "band_gap_eV": 0.0, "states_at_fermi_level_per_eV_per_atom": 0.24, "unenhanced_sommerfeld_coefficient_mJ_per_K2_per_mol_of_atoms": 0.56, "density_g_per_cm3": 7.67, "volume_Å3_per_atom": 20.33, "magnetic_order": "none", "formation_energy_with_spin_orbit_eV_per_atom": -0.402, "band_gap_with_spin_orbit_eV": 0.0, "states_at_fermi_level_with_spin_orbit_per_eV_per_atom": 0.24, "dimensions_of_bonding": 3, "is_polar": false, "nearest_neighbours_Å": {"Au–Ga": 2.55, "Ga–Ga": 2.69, "Sr–Ga": 2.98}, "neighbours": {"Sr": "13 Ga at 2.98 to 3.59 Å and 2 Au at 3.31 Å", "Au": "7 Ga (1 at 2.55, 2 at 2.68 and 4 at 2.70 Å) and 2 Sr at 3.31 Å", "Ga1": "6 Ga (2 at 2.80 and 4 at 2.97 Å) and 4 Sr at 3.45 Å [2 more Ga at 3.44 Å]", "Ga2": "1 Au at 2.55 Å, 8 Ga (4 at 2.97 and 4 at 3.16 Å) and 3 Sr (1 at 2.98 and 2 at 3.59 Å)", "Ga3": "3 Au (1 at 2.68 and 2 at 2.70 Å), 6 Ga (2 at 2.69 to 2.80 and 4 at 3.16 to 3.37 Å) and 3 Sr (2 at 3.15 and 1 at 3.47 Å)"}, "lowest_mixture_of_other_formulas": [{"formula": "SrAuGa3", "space_group": "Cmcm", "share_of_atoms": 0.556, "formation_energy_eV_per_atom": -0.593, "structure_is_by_analogy": true}, {"formula": "SrAuGa6", "space_group": "P4/mmm", "share_of_atoms": 0.444, "formation_energy_eV_per_atom": -0.391, "structure_is_from": "OQMD"}], "energy_above_that_mixture_meV_per_atom": 112}, "notes_on_the_results": {"notes": ["No moments survive from a start with parallel spins."]}, "run_times": {"relaxation_and_ground_state": ["The learned potential PET-MAD, first guess at the structure, which DFT may not use (12 atoms): 13 s on 4 vCPUs (AMD EPYC).", "Our DFT code, r²SCAN single point, 3 runs (12 atoms): from 14 s (160 k-points, light settings) to 25 s (160 k-points, spin-polarised, light settings) on 4 vCPUs (Intel Xeon), summing to 60 s.", "Our DFT code, r²SCAN single point (12 atoms, 384 k-points): 17 s on 16 vCPUs (Intel Xeon).", "Our DFT code, r²SCAN relaxation (12 atoms, 162 k-points, 5 steps): 11 s on 16 vCPUs (Intel Xeon).", "Our DFT code, r²SCAN single point with band energies (12 atoms, 200 k-points, bands at 190 k-points): 11 s on 16 vCPUs (AMD EPYC).", "Our DFT code, r²SCAN single point with density of states (12 atoms, 135 k-points, 1,080-point k-mesh for the density of states): 8 s on 16 vCPUs (AMD EPYC).", "Our DFT code, r²SCAN+SOC single point with density of states (12 atoms, 135 k-points, 1,080-point k-mesh for the density of states): 34 s on 16 vCPUs (AMD EPYC).", "Together these used 26 vCPU-minutes."]}}